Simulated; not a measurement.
{"formula": "Cu3ZnGa", "space_group": "Cmcm", "property": "plasma frequency and Fermi velocity", "method": {"name": "r²SCAN", "program": "The DFT code and BoltzTraP2 26.3.1", "known_error": "In our tests on 28 metals, its plasma frequencies missed the measured ones by 13% in the median and were mostly too high, most of all in the magnets Fe and FeSn, at 1.7 and 2.6 times the measured."}, "notes": ["BoltzTraP2 interpolated the bands from 700 irreducible k-points. The sums over the Fermi surface are at 300 K, without spin–orbit coupling. The plasma frequency is Drude's, unscreened. All electrons are taken to have one mean free path λ, which isn't calculated. Correlations that make electrons heavier are left out."], "structure": {"cell": {"a": 4.13, "b": 11.727, "c": 5.331}, "sites": [["Cu", "4c", 0, 0.001, 0.25], ["Cu", "8f", 0, 0.1845, 0.5019], ["Zn", "4c", 0, 0.3775, 0.25], ["Ga", "4c", 0, 0.6223, 0.25]], "relaxed_in": "r²SCAN", "starting_structure": "a calculated one from the Alexandria database"}, "values": {"plasma_frequency_eV": 7.94, "rms_fermi_velocity_1e5_m_per_s": 10.3, "resistivity_times_mean_free_path_1e-16_ohm_m2": 8.37, "lowest_plasma_frequency_eV": 7.24, "highest_plasma_frequency_eV": 8.37, "resistivity_times_mean_free_path_along_best_axis_1e-16_ohm_m2": 7.68, "resistivity_times_mean_free_path_along_worst_axis_1e-16_ohm_m2": 10.0}, "ground_state": {"method": "r²SCAN", "program": "dft", "energy_above_hull_meV_per_atom": 55, "magnetic_order": "none"}, "notes_on_the_results": {"notes": ["The plasma frequency is 8.37 eV along a, 8.15 along c and 7.24 along b, with a root mean square of 7.94. On their own k-mesh, these sums have 0.29 states per eV and atom at the Fermi level.", "The resistivity times λ is 7.68 × 10⁻¹⁶ Ω m² along c, 7.77 along a and 10.0 along b, with a harmonic mean of 8.37."]}, "run_times": {"this_property": ["r²SCAN single point with band energies, 5 runs (10 atoms, 360 k-points): from 5 s (bands at 116 k-points) to 22 s (bands at 320 k-points) on 16 vCPUs, summing to 64 s.", "BoltzTraP2, band interpolation and Boltzmann transport, 3 runs (10 atoms, 7 bands): from 12 s (116 irreducible k-points) to 14 s (700 irreducible k-points) on 4 vCPUs (AMD EPYC), summing to 39 s.", "Together these used 20 vCPU-minutes."]}}